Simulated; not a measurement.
{"formula": "Ti5TaC6", "space_group": "C2/m", "property": "surface energy and work function", "of": {"face": "(1 0 -1)", "termination": "Ti5TaC6, with Ti5TaC6 at 2.18 Å beneath it as cut"}, "method": {"name": "r²SCAN on a slab", "program": "dft", "known_error": "In our r²SCAN tests, work functions were 0.2 eV too low on average and up to 0.7 (37 faces of 16 crystals), and five elements' mean surface energies within 21% of measurement; compounds' are untested."}, "notes": ["The surface stress is rough: in our test on one face of a metal, it went from 0.8 to 1.9 N/m with the mesh and the thickness.", "The cut breaks 28.2 Ti–Ti (3.07 to 3.08 Å), 17.6 Ti–C (2.17 to 2.18 Å), 14.1 Ti–Ta (3.08 Å) and 3.5 Ta–C (2.18 Å) bonds per nm², for the two new faces together.", "The slab is bare and stoichiometric. A learned potential (PET-OMat) chose its cut and starting positions, from which r²SCAN relaxed it. A reconstruction may have been missed, and no other thickness was tried.", "The values leave out spin–orbit coupling."], "structure": {"cell": {"a": 5.331, "b": 9.233, "c": 5.331, "beta": 109.47}, "sites": [["Ti", "2a", 0, 0, 0], ["Ti", "4g", 0, 0.3323, 0], ["Ti", "4h", 0, 0.1664, 0.5], ["Ta", "2d", 0, 0.5, 0.5], ["C", "4i", 0.2488, 0, 0.7506], ["C", "8j", 0.2489, 0.1673, 0.2487]], "relaxed_in": "r²SCAN", "starting_structure": "a calculated one from the Alexandria database", "slab": {"atoms": 60, "thickness_A": 10.9, "surface_cell": {"a": 6.16, "b": 9.23, "gamma": 90.0}}}, "values": {"surface_energy_J_per_m2": 1.72, "work_function_eV": 4.18, "tensile_surface_stress_averaged_over_directions_N_per_m": 3.7, "outer_atoms_move_out_from_slab_middle_A": {"C": 0.02, "Ti": -0.09, "Ta": -0.11}}, "ground_state": {"method": "r²SCAN", "program": "dft", "energy_above_hull_meV_per_atom": 0, "magnetic_order": "none"}, "run_times": {"this_property": ["The learned potential PET-OMat, first guess at the structure, which DFT may not use (12 atoms): 12 s on 4 vCPUs (AMD EPYC).", "The learned potential PET-OMat, screening and relaxations of candidate slabs, 3 runs (at most 112 atoms): from 28 s (1 face) to 3.9 min (17 faces) on 16 vCPUs (AMD EPYC), summing to 4.9 min.", "r²SCAN relaxation in a fixed cell, 3 runs (cell with vacuum): from 37 s (36 atoms, 49 k-points, 5 steps) to 44 s (60 atoms, 30 k-points, 4 steps) on 16 vCPUs (AMD EPYC), summing to 2.1 min.", "r²SCAN single point, 6 runs: from 29 s (12 atoms, 1,680 k-points) to 59 s (60 atoms, 56 k-points, cell with vacuum) on 16 vCPUs (AMD EPYC), summing to 4.7 min.", "Together these used 3.1 vCPU-hours.", "These runs were for 3 cuts of its faces together."]}}